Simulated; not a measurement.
{"formula": "(H3O)UO2(HSeO3)(SeO4)", "space_group": "P2_1/c", "property": "relaxed structure and formation energy", "method": {"name": "r²SCAN+rVV10", "program": "dft", "known_error": "On compounds of Pa to Cm in our tests, with or without rVV10, it missed over 50 measured formation enthalpies by 0.07 to 0.08 eV per atom and 147 volumes by 2.2% on average. Its competing phases and elements may have used any of our builds. Put on one zero, their energies agreed within 0.13 meV per atom in nine of ten, but about one magnetic run in fifty ended in another state."}, "notes": ["The values with spin–orbit coupling rest on a further run, with no atom moved. All the others leave it out. With Pa to Cm we haven't tested the coupling's effect on the formation energy against measurement, and it can differ much between functionals and between programs.", "The hull is built from a list of measured and predicted phases of these elements, in the same method. Most of those were relaxed by a learned potential and then loosely by DFT, which in a few left the potential's cell as it was.", "In our tests the cohesive energies of Th to Cm missed by up to 1 eV per atom.", "The formation energy leaves out zero-point energy, which matters with so much hydrogen.", "A label such as H1 counts that element's sites, in the structure's order.", "Uranium has no stable isotope, so this crystal is radioactive.", "Where empty 5f levels set the gap, that in r²SCAN+rVV10 can be far narrower than a hybrid functional's, and we haven't tested it against measurement.", "With spin–orbit coupling a gap in r²SCAN+rVV10 is usually too narrow, so it needn't be nearer the real one than the gap without."], "caution": "Some of these results are doubtful; see the notes after them.", "structure": {"cell": {"a": 7.92, "b": 10.517, "c": 11.818, "beta": 121.04}, "sites": [["U", "4e", 0.1811, 0.201, 0.3008], ["H", "4e", 0.2682, 0.6075, 0.6582], ["H", "4e", 0.3332, -0.0158, 0.0781], ["H", "4e", 0.3335, 0.6682, 0.5614], ["H", "4e", 0.5144, 0.6752, 0.3727], ["Se", "4e", 0.2657, 0.5383, 0.2323], ["Se", "4e", 0.2907, 0.6299, 0.9167], ["O", "4e", 0.0745, 0.6852, 0.8801], ["O", "4e", 0.0972, 0.5704, 0.2731], ["O", "4e", 0.229, 0.1156, 0.1912], ["O", "4e", 0.1364, 0.2203, 0.9153], ["O", "4e", 0.2945, 0.0224, 0.45], ["O", "4e", 0.2582, 0.5954, 0.5703], ["O", "4e", 0.3152, 0.1157, 0.7644], ["O", "4e", 0.3449, 0.6612, 0.8036], ["O", "4e", 0.4856, 0.5874, 0.3841], ["O", "4e", 0.4486, 0.7068, 0.0543]], "relaxed_in": "r²SCAN+rVV10", "before_relaxation": {"source": "a calculated one from the Materials Project", "space_group": "P2_1/c", "cell": {"a": 8.381, "b": 10.932, "c": 11.893, "beta": 124.65}, "sites": [["U", "4e", 0.1615, 0.1962, 0.3058], ["H", "4e", 0.1654, 0.5558, 0.5054], ["H", "4e", 0.3768, 0.0213, 0.1281], ["H", "4e", 0.3812, 0.62, 0.5814], ["H", "4e", 0.4481, 0.6323, 0.1906], ["Se", "4e", 0.2154, 0.5051, 0.1873], ["Se", "4e", 0.3007, 0.6258, 0.9142], ["O", "4e", 0.0867, 0.6825, 0.876], ["O", "4e", 0.1121, 0.585, 0.2535], ["O", "4e", 0.1468, 0.1135, 0.1673], ["O", "4e", 0.1625, 0.2299, 0.9412], ["O", "4e", 0.2932, 0.0233, 0.4521], ["O", "4e", 0.3049, 0.5429, 0.548], ["O", "4e", 0.3144, 0.1192, 0.7901], ["O", "4e", 0.3398, 0.6464, 0.7965], ["O", "4e", 0.4455, 0.5903, 0.2654], ["O", "4e", 0.4637, 0.6957, 0.0668]]}}, "values": {"formation_energy_eV_per_atom": -1.437, "energy_above_hull_meV_per_atom": 7, "cohesive_energy_eV_per_atom": 4.33, "band_gap_eV": 2.79, "gap_is_direct": true, "least_direct_gap_eV": 2.79, "density_g_per_cm3": 4.41, "volume_Å3_per_atom": 12.4, "magnetic_order": "none", "formation_energy_with_spin_orbit_eV_per_atom": -1.441, "band_gap_with_spin_orbit_eV": 2.43, "least_direct_gap_with_spin_orbit_eV": 2.43, "dimensions_of_bonding": 2, "is_polar": false, "nearest_neighbours_Å": {"H–O": 0.98, "Se–O": 1.63, "U–O": 1.77}, "neighbours": {"U": "7 O (2 at 1.77 and 5 at 2.35 to 2.52 Å, the nearest two 177° apart) [distorted UO₇ pentagonal bipyramid]", "H1, H2 and H3": "1 O at 1.00 to 1.01 Å, facing 1 O at 1.60 to 1.67 Å (O–H···O 159 to 175°)", "H4": "1 O at 0.98 Å, facing 1 O at 2.07 Å (O–H···O 134°)", "Se1": "3 O (1 at 1.66, 1 at 1.67 and 1 at 1.82 Å) [SeO₃ trigonal pyramid]", "Se2": "4 O at 1.63 to 1.66 Å [SeO₄ tetrahedron, angles 104 to 114°]", "O1, O2, O5 and O7": "1 Se at 1.64 to 1.67 Å and 1 U at 2.35 to 2.41 Å", "O3 and O4": "1 U at 1.77 Å", "O6": "3 H (1 at 1.00 and 2 at 1.01 Å)", "O8": "1 H at 1.60 Å (bonded to another atom) and 1 Se at 1.63 Å", "O9": "1 H at 0.98 Å and 1 Se at 1.82 Å", "O10": "1 H at 1.63 Å (bonded to another atom), 1 Se at 1.66 Å and 1 U at 2.52 Å"}, "lowest_mixture_of_other_formulas": [{"formula": "(H3O)HSeO4", "space_group": "Pbca", "share_of_atoms": 0.588, "formation_energy_eV_per_atom": -0.89, "structure_is_from": "the Materials Project"}, {"formula": "UO2(SeO3)", "space_group": "Pca2_1", "share_of_atoms": 0.412, "formation_energy_eV_per_atom": -2.236, "structure_is_by_analogy": true}], "energy_above_that_mixture_meV_per_atom": 7}, "notes_on_the_results": {"notes": ["DFT reaches this structure both by itself and after a learned potential has taken the relaxation's first steps. No distortion of lower symmetry was looked for, except any that an order of spins or orbitals brings, so the crystal may be unstable against one.", "The crystal's relaxation moved far from the starting structure.", "Through its 7 O, U shares corners with 5 Se. Through its 3 O, Se1 shares corners with 2 U. Through its 4 O, Se2 shares corners with 3 U.", "The strongest bonds, judged by their lengths, form layers and separate H₃O groups, and the shortest contact between those is H–O at 1.60 Å. Between atoms other than H it is O–O at 2.57 Å.", "The formation energy is relative to α-U, H₂ molecules, trigonal Se and O₂ molecules.", "The UO₂(SeO₃) in the mixture lies 4 meV per atom below a measured form, which is in space group P2_1/m (COD 9011195).", "No moments survive from a start with parallel spins.", "The band gap is direct, at the zone-boundary point k = (0.5, 0, 0). Here k is in the reciprocal axes of the conventional cell.", "Its band edges weren't searched for again with spin–orbit coupling, so its gap with that may be too wide."]}, "run_times": {"relaxation_and_ground_state": ["The learned potential PET-OMat, first guess at the structure, which DFT may not use (68 atoms): 21 s on 4 vCPUs (AMD EPYC).", "r²SCAN+rVV10 single point, 3 runs (68 atoms): from 14 s (8 k-points) to 66 s (12 k-points, spin-polarised) on 16 vCPUs (Intel Xeon), summing to 1.7 min.", "r²SCAN+rVV10 relaxation, unconverged (68 atoms, 12 k-points, 30 steps): 23 min on 16 vCPUs (Intel Xeon).", "r²SCAN+rVV10 relaxation, 3 runs (68 atoms): from 88 s (12 k-points, 2 steps) to 16 min (8 k-points, 36 steps) on 16 vCPUs (Intel Xeon), summing to 20 min.", "r²SCAN+rVV10 single point with band energies, 3 runs (68 atoms, 12 k-points): from 19 s (bands at 11 k-points) to 2.0 min (bands at 56 k-points) on 16 vCPUs, summing to 3.1 min.", "r²SCAN+rVV10+SOC single point with band energies (68 atoms, 8 k-points, bands at 13 k-points): 74 s on 16 vCPUs (Intel Xeon).", "Together these used 13 vCPU-hours."]}}